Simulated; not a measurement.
{"formula": "Hg2ZnTe3", "space_group": "Cc", "property": "point defect", "of": {"defect": "Li on Zn's site"}, "method": {"name": "HSE06 supercell at one k-point, with the atoms held where r²SCAN+rVV10 left them after a search in PBEsol, and corrected for its size", "program": "VASP 6.6.1, with our DFT code for the band gap and the permittivities, and pydefect 0.10.1 for the correction", "known_error": "Only two deep acceptors' levels were checked, which were 0.06 and 0.13 eV deeper than measured."}, "notes": ["Charges from +1 to −1 were calculated, in a supercell of 48 atoms whose images lie 11.9 Å apart. There, at one mean-value k-point, away from Γ, VASP relaxed eight defect structures with PBEsol, and then, with r²SCAN+rVV10, the best at each charge that the defect held. A relaxation stops, often at its first step in the second functional, once it is predicted to gain under 4 meV more in the first or 8 meV in the second, and that gain is counted. One that runs out of steps may have up to 50 meV left. The size correction (after Kumagai and Oba) uses a static permittivity of 16.3 to 16.6 by axis, from our DFT code's perturbation theory with r²SCAN. That functional gives this crystal a direct gap of only 0.23 eV, so the permittivity is a rough one, from a coarse k-mesh that avoids the points of high symmetry.", "Only the nearest neighbours are listed, so longer bonds may be left out.", "A shallow level's depth isn't the hybrid's own, since the model takes its mass and permittivity from the study in r²SCAN.", "The remaining notes are on the crystal's structure and ground state.", "With spin–orbit coupling a gap in r²SCAN+rVV10 is usually too narrow, so it needn't be nearer the real one than the gap without."], "caution": "Some of these results are doubtful; see the notes after them.", "structure": {"cell": {"a": 7.79, "b": 13.539, "c": 7.785, "beta": 109.25}, "sites": [["Hg", "4a", 0, 0.0847, 0], ["Hg", "4a", 0.0037, 0.2551, 0.4996], ["Zn", "4a", 0.0009, 0.42, 0.9984], ["Te", "4a", 0.1163, 0.4261, 0.3588], ["Te", "4a", 0.1212, 0.2603, 0.8824], ["Te", "4a", 0.1428, 0.0846, 0.3833]], "relaxed_in": "r²SCAN+rVV10", "starting_structure": "a calculated one from the Alexandria database"}, "values": {"host_band_gap_eV": 0.66, "stable_charges": [0, -1], "transition_levels": [{"charges": "0/-1", "above_valence_band_eV": 0.01, "below_conduction_band_eV": 0.65, "kind": "shallow acceptor"}]}, "ground_state": {"method": "r²SCAN+rVV10", "program": "our DFT code", "energy_above_hull_meV_per_atom": 5, "magnetic_order": "none"}, "notes_on_the_results": {"notes": ["VASP then ran HSE06 on two of the defect's structures and on the perfect cell, with the atoms held. Those are the states that were stable in r²SCAN or might become so, and the hybrid hasn't tested any other charge. The valence-band top is the perfect cell's highest level, moved by r²SCAN's step from its k-point to the true top, and the gap of 0.7 eV is HSE06's by our DFT code. Spin–orbit coupling is left out, and may narrow that gap by up to a few tenths of an eV.", "As the Fermi level rises through the gap, the defect's charge goes from 0 to −1. (0/−1) is shallow: no deeper state of its hole was found, and a hydrogen-like model with a calculated band mass of 0.29 free-electron masses binds it by roughly 0.014 eV. No positive state was found to be stable in the gap.", "Counting from the valence-band top, the study from r²SCAN+rVV10's energies, in the same gap, has (0/−1) shallow, about 0.014 eV from the valence-band top by a hydrogen-like model.", "At a charge of −1, it has 4 Te at 2.67 Å, where Zn had 4 Te at 2.64 Å.", "In HSE06 some of the charge is in a band at a charge of 0, so that state is left out.", "These further numbers aren't settled. A state at a charge of 0 isn't counted, since some of the charge is in a band. If it is counted, then by HSE06's own states, at 0 and −1, (0/−1) lies 0.10 eV above the valence-band top. The energy of so spread a hole depends on the cell. At its one k-point, the perfect crystal's highest filled level lies 0.12 eV below the valence-band top, and the hole gains up to 0.08 eV by exchange with itself.", "The remaining notes are on the crystal's structure and ground state.", "In r²SCAN+rVV10, a gap as narrow as this crystal's is often half the real one, or less."]}, "run_times": {"this_property": ["Our DFT code, r²SCAN single point, 2 runs (12 atoms): 32 s (3×3×3 k-mesh) and 72 s (108 k-points) on 4 vCPUs (Intel Xeon).", "Our DFT code, r²SCAN single point with band energies, 4 runs (12 atoms): from 21 s (60 k-points, bands at 4 k-points) to 75 s (4×4×4 k-mesh, bands at 94 k-points) on 4 vCPUs, summing to 2.6 min.", "Our DFT code, HSE06 single point (12 atoms, 36 k-points): 1.7 min on 16 vCPUs (AMD EPYC).", "Our DFT code, HSE06 single point with band energies (12 atoms, 36 k-points, bands at 5 k-points): 4.6 min on 16 vCPUs (Intel Xeon).", "Our DFT code, r²SCAN DFPT permittivity and Born charges with their ground state (12 atoms, 3×3×3 k-mesh): 14 min on 4 vCPUs (AMD EPYC 9R45).", "Our DFT code, r²SCAN DFPT Γ-point phonons with their ground state (12 atoms, 3×3×3 k-mesh): 3.7 min on one H100 GPU.", "pydefect, finite-size charge corrections, 8 runs: 2 to 4 s each on 4 vCPUs (AMD EPYC), summing to 21 s.", "Its runs, timed or not, include those on the perfect crystal, and the semilocal search for the defect's structures."]}}